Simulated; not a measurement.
{"formula": "Ti2VAl3", "space_group": "Cmmm", "property": "plasma frequency and Fermi velocity", "method": {"name": "r²SCAN", "program": "The DFT code and BoltzTraP2 26.3.1", "known_error": "In our tests on 28 metals, its plasma frequencies missed the measured ones by 13% in the median and were mostly too high, most of all in the magnets Fe and FeSn, at 1.7 and 2.6 times the measured."}, "notes": ["BoltzTraP2 interpolated the bands from 3449 irreducible k-points. The sums over the Fermi surface are at 300 K, without spin–orbit coupling. The plasma frequency is Drude's, unscreened. All electrons are taken to have one mean free path λ, which isn't calculated. Correlations that make electrons heavier are left out.", "These are the figures of the magnetic order that is given, and can change much with that order.", "The remaining notes are on the crystal's structure and ground state.", "r²SCAN can give a metal moments that are too large, or that the real one lacks, and can choose the wrong order."], "structure": {"cell": {"a": 3.957, "b": 11.754, "c": 4.031}, "sites": [["Ti", "4i", 0, 0.3378, 0], ["V", "2a", 0, 0, 0], ["Al", "2c", 0.5, 0, 0.5], ["Al", "4j", 0, 0.1657, 0.5]], "relaxed_in": "r²SCAN", "starting_structure": "a calculated one from the Alexandria database"}, "values": {"plasma_frequency_eV": 3.09, "rms_fermi_velocity_1e5_m_per_s": 3.39, "resistivity_times_mean_free_path_1e-16_ohm_m2": 19.3, "lowest_plasma_frequency_eV": 2.63, "highest_plasma_frequency_eV": 3.45, "resistivity_times_mean_free_path_along_best_axis_1e-16_ohm_m2": 17.1, "resistivity_times_mean_free_path_along_worst_axis_1e-16_ohm_m2": 23.0}, "ground_state": {"method": "r²SCAN", "program": "dft", "energy_above_hull_meV_per_atom": 7, "magnetic_order": "antiferromagnetic"}, "notes_on_the_results": {"notes": ["The plasma frequency is 3.45 eV along c, 3.13 along a and 2.63 along b, with a root mean square of 3.09. On their own k-mesh, these sums have 0.50 states per eV and atom at the Fermi level.", "The resistivity times λ is 17.1 × 10⁻¹⁶ Ω m² along a, 18.8 along c and 23.0 along b, with a harmonic mean of 19.3."]}, "run_times": {"this_property": ["r²SCAN single point with band energies, 13 runs (12 atoms, 540 k-points, spin-polarised): from 14 s (bands at 76 k-points) to 46 s (bands at 862 k-points) on 16 vCPUs (AMD EPYC), summing to 6.5 min.", "BoltzTraP2, band interpolation and Boltzmann transport, 4 runs (12 atoms, 14 bands): from 6 s (76 irreducible k-points) to 16 s (1,258 irreducible k-points) on 4 vCPUs (AMD EPYC), summing to 36 s.", "BoltzTraP2, band interpolation and Boltzmann transport (12 atoms, 14 bands, 3,449 irreducible k-points): 68 s on 32 vCPUs (AMD EPYC).", "Together these used 2.4 vCPU-hours."]}}